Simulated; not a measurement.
{"formula": "Y2ScGe2", "space_group": "P4/mbm", "property": "a calculation that gave no result", "of": {"calculation": "magnetocrystalline anisotropy", "settings": {"functional": "r2SCAN", "self-consistent": false}}, "method": {"name": "magnetocrystalline anisotropy, for the crystal as relaxed in r²SCAN", "program": "dft"}, "caution": "The crystal's structure or ground state is in some doubt; see the notes after the results.", "structure": {"cell": {"a": 7.336, "c": 4.261}, "sites": [["Y", "4g", 0.1737, 0.6737, 0], ["Sc", "2b", 0, 0, 0.5], ["Ge", "4h", 0.3724, 0.8724, 0.5]], "relaxed_in": "r²SCAN", "starting_structure": "a calculated one from the Alexandria database"}, "ground_state": {"method": "r²SCAN", "program": "dft", "energy_above_hull_meV_per_atom": 36, "magnetic_order": "ferromagnetic"}, "notes_on_the_results": {"notes": ["The anisotropy is not settled, since the spins' response to spin–orbit coupling could not be solved.", "The remaining notes are on the crystal's structure and ground state.", "DFT often gives a metal weak moments that the real one lacks, so this one's may not be real."]}, "run_times": {"this_calculation": ["r²SCAN single point with force-theorem magnetic anisotropy, stopped by an error (10 atoms, 225 k-points, spin-polarised): 32 s on 16 vCPUs (AMD EPYC)."]}}